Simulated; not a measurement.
{"formula": "Ba2TeSe", "space_group": "P4/mmm", "property": "effective masses", "method": {"name": "r²SCAN+rVV10 without spin–orbit coupling or phonons, as the bare bands' conductivity masses, averaged over each edge's carriers at 300 K", "program": "The DFT code and BoltzTraP2 26.3.1", "known_error": "In our tests against HSE06 with spin–orbit coupling, r²SCAN's mean masses were 8% off for the electrons of 12 semiconductors and 13% off for the holes of nine, which were mostly too light."}, "notes": ["A carrier's mass is the harmonic mean over directions.", "The distance to the next band is the least at one k-point, among the states within 0.1 eV of the edge.", "Spin–orbit coupling on its heavy atoms can change the masses markedly.", "Spin–orbit coupling splits a degenerate valence top, and can make the holes' density-of-states mass lighter.", "The remaining notes are on the crystal's structure and ground state.", "The gap in r²SCAN+rVV10 is typically 20 to 30% too narrow, by our tests.", "With spin–orbit coupling a gap in r²SCAN+rVV10 is usually too narrow, so it needn't be nearer the real one than the gap without."], "caution": "The crystal's structure or ground state is in some doubt; see the notes after the results.", "structure": {"cell": {"a": 4.828, "c": 6.83}, "sites": [["Ba", "1a", 0, 0, 0], ["Ba", "1d", 0.5, 0.5, 0.5], ["Te", "1b", 0, 0, 0.5], ["Se", "1c", 0.5, 0.5, 0]], "relaxed_in": "r²SCAN+rVV10", "starting_structure": "a calculated one from the Alexandria database"}, "values": {"electron_mass_mₑ": 0.4, "electron_masses_by_direction_mₑ": {"in the ab plane": 0.34, "along c": 0.59}, "electron_density_of_states_mass_mₑ": 0.66, "effective_density_of_conduction_states_at_300_K_per_cm3": 1.3e+19, "conduction_bottom_at": "Γ", "distance_to_the_next_conduction_band_eV": 0.0, "hole_mass_mₑ": 0.69, "hole_masses_by_direction_mₑ": {"in the ab plane": 0.63, "along c": 0.87}, "hole_density_of_states_mass_mₑ": 1.6, "effective_density_of_valence_states_at_300_K_per_cm3": 5e+19, "valence_top_at": "Γ", "distance_to_the_next_valence_band_eV": 0.0}, "ground_state": {"method": "r²SCAN+rVV10", "program": "dft", "energy_above_hull_meV_per_atom": 38, "magnetic_order": "none"}, "notes_on_the_results": {"notes": ["Two bands meet at the valence top, to within 5 meV.", "The remaining notes are on the crystal's structure and ground state.", "Another structure of this formula, one from Alexandria in space group R-3m, lies 26 meV per atom below the crystal."]}, "run_times": {"this_property": ["r²SCAN+rVV10 single point with band energies, 3 runs (4 atoms, 64 k-points): from 7 s (bands at 48 k-points) to 10 s (bands at 249 k-points) on 4 vCPUs (AMD EPYC), summing to 27 s.", "r²SCAN+rVV10 single point with band energies, 3 runs (4 atoms, 64 k-points): from 6 s (bands at 320 k-points) to 9 s (bands at 254 k-points) on 16 vCPUs, summing to 22 s.", "BoltzTraP2, band interpolation and Boltzmann transport (4 atoms, 7 bands, 678 irreducible k-points): 21 s on 4 vCPUs (AMD EPYC).", "Together these used 9.1 vCPU-minutes."]}}